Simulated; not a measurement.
{"formula": "LaGaF6", "space_group": "Fm-3m", "property": "electric field gradients and quadrupole couplings", "method": {"name": "r²SCAN", "program": "dft", "known_error": "In our tests on 74 crystals, 83 quadrupole couplings of various elements lay typically 10% from the measured ones, and within 25% four times in five, though small ones can be far off."}, "notes": ["The gradients are for atoms at rest. Vzz is the tensor's principal value of largest size.", "The remaining notes are on the crystal's structure and ground state.", "The gap of a halide in r²SCAN is typically 25 to 35% too narrow, by our tests."], "structure": {"cell": {"a": 8.439}, "sites": [["La", "4a", 0, 0, 0], ["Ga", "4b", 0.5, 0.5, 0.5], ["F", "24e", 0.2761, 0, 0]], "relaxed_in": "r²SCAN", "starting_structure": "a calculated one from the Alexandria database"}, "values": {"sites": {"La": {"Vzz_1e21_V_per_m2": 0.0}, "Ga": {"Vzz_1e21_V_per_m2": 0.0}, "F": {"Vzz_1e21_V_per_m2": 9.64, "asymmetry": 0.0, "Vzz_axis": "along ⟨100⟩ (towards a neighbouring Ga)"}}}, "ground_state": {"method": "r²SCAN", "program": "dft", "energy_above_hull_meV_per_atom": 82, "magnetic_order": "none"}, "notes_on_the_results": {"notes": ["Among the atoms of F, Vzz lies along 3 different directions.", "By Löwdin's projections, F's p orbital along the axis of Vzz holds 1.78 electrons, and the two across it 1.92 each on average. These counts move charge from anions to cations, so they compare only between sites with like neighbours, and to about 0.03 electron. In our tests an imbalance of under 0.2 electron followed the gradient poorly."]}, "run_times": {"this_property": ["r²SCAN single point with electric field gradients (8 atoms, 7×7×7 k-mesh): 4 s on 4 vCPUs (AMD EPYC).", "r²SCAN single point (8 atoms, 7×7×7 k-mesh): 4 s on 4 vCPUs (AMD EPYC).", "Together these used 32 vCPU-seconds."]}}